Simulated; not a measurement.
{"property": "core-level binding energies and their shifts (XPS)", "surface": "bare Pt(111)", "species": "GaMe3 (trimethylgallium), after a reaction on the surface. It is split into CH3Ga (bonded to the surface's Pt) and 2 × CH3 (bonded to the surface's Pt). Within the adsorbate 2 Ga–C bonds opened.", "structure_from": "r²SCAN+rVV10 in our DFT code relaxed it, after a search with a learned potential. That search was for the whole adsorbate and met this product on the way, so other products may lie lower, and the barrier to it wasn't calculated. In that functional it lies at -3.84 eV from the clean slab and the free adsorbate.", "series": ["Core levels of the products of the adsorption of the compounds MMe3 on bare Pt(111), changing the central atom M", "Core levels of the products of the adsorption of GaMe3 on the close-packed faces of bare metals, changing the metal"], "slab": "The slab was cut from the bulk crystal, with 4 atomic layers. The lowest 2 are held at the bulk's places. Here its cell has 64 Pt, Ga, 3 C and 9 H in all, on 1.07 nm², which makes 0.94 of the added species per nm².", "definition": "A binding energy is the energy that takes one electron out of that atom's core shell, with the other electrons relaxed and the nuclei held, as in the main line of an X-ray photoelectron spectrum (XPS). It counts from the Fermi level. For a shift from a gas, the clean face's work function is added. A shift is this line less the other, so that a positive one is a higher binding energy. Its initial-state part is the change in the depth of the shell's Kohn–Sham level without a hole, and its final-state part is the rest, which is negative where the hole is better screened. Satellites, multiplets and vibrations are left out.", "method": "Plane-wave PAW DFT in VASP 6.6.1, in r²SCAN, RPBE and PBEsol, all on that one structure, with a cutoff of 450 eV, real-space projectors, Gaussian smearing of 0.15 eV, a Γ-centred 3×3 mesh, and the Coulomb kernel cut off across the vacuum. The PAW files are Pt, Ga_d, C and H. Each energy is the difference of two self-consistent total energies, with and without the hole (ΔSCF). The hole is spherical and has no spin, and the rest of the core is frozen. The runs have no spin. The electron goes to the Fermi level. Our own classical correction, for a charge and its mirror image with the calculated dipole, takes out the repulsion of the hole's periodic images. Charges are Bader's, from critic2, and count the hole's own. They're only a rough guide to a shift, since a hole makes its atom's basin swell, and the border between two atoms of one element moves easily. So a species' gain of Bader electrons overstates what the hole draws from the slab, most of all where its atom is bonded to the surface. A bond here is a distance within about 0.4 Å of the sum of two covalent radii.", "scale": "The calculation gives only differences, so each functional is made to match one measured line of each element, which no shift depends on: Ga 2p3/2 at 1116.4 eV from the Fermi level in gallium (as given by the X-Ray Data Booklet); C 1s at 290.84 eV in CH4 gas (as given by Wang and Chong, 2025); Pt 4f7/2 at 71.07 eV from the Fermi level in platinum (as given by NIST Technical Note 1289).", "known_errors": "Our lab check was on faces of metals, clean and with atoms or small molecules. r²SCAN missed 19 measured shifts of the substrate's own top atoms by 0.07 eV on average, or 20% of their mean size (RPBE by 0.06 eV and PBEsol by 0.06 eV), and by 0.1 at most, and had the right sign in 15 of the 15 of 0.2 eV or more. It missed 34 binding energies by 0.20 eV on average, or 0.05% (RPBE by 0.26 eV and PBEsol by 0.27 eV), and by 0.7 at most. In a change of those from one species or surface to another it missed by 0.29 eV, or 23% of the changes' mean size. That met our own marks. It had no case like this one, with such a species on this sort of substrate, so these values' errors may be larger. The scale of Ga is set in a metallic crystal, and carries over to other materials less well. On such scales r²SCAN's binding energies of gases were off from measurements by -0.1 to +0.1 eV for Sn, -1.2 to -0.3 eV for Ti, -1.1 to -0.3 eV for Cr, +0.3 to +0.4 eV for Fe and +0.2 to +0.9 eV for Co (at most 0.3%), and no other element was tested. A distance between such a line and another element's has that error too, and shifts between like compounds should be surer. On the molecules by which we chose the PAW files, r²SCAN's shifts differed on average from those of all-electron PySCF, whose whole core relaxes, by 0.04 eV for Ga (2%; 4 molecules; 0.29 eV in the final-state part alone), 0.05 eV for C (1%; 10 molecules; 0.03 eV in the final-state part alone) and 0.03 eV for Pt (2%; 3 molecules; 0.05 eV in the final-state part alone). In tests on Al, Cu or Ru, a line moved by 0.02 eV on average and 0.07 at most with the holes twice as far apart, at the same coverage (6 holes, in PBEsol); by 0.01 eV on average and 0.02 at most with a finer k-mesh (6 holes, in PBEsol); by 0.04 eV on average and 0.14 at most with a cutoff of 600 eV and exact projectors (6 holes, in r²SCAN). At the top of a tall species the holes' distance moved one by 0.11 eV. No thicker slab of a metal was tested. No shift of a surface species from a free molecule was checked against measurements, and such a one also has the error of the face's vacuum level. The lines are for this coverage, and include the field of the species in the other cells. In three PBEsol tests outside metals, a quarter of the coverage moved a line by 0.14 to 0.37 eV, or 14 to 27% of the species' change to the vacuum level. A line also depends on its structure: bonds 0.02 Å shorter moved one molecule's Hf 4f by 0.22 eV.", "substrate": {"about": "Its own lines are of a hole in a supercell of 64 atoms of the bulk crystal, at the slab's calculated lattice. The scales' crystals have lattices of their own, so even a pure metal's line can differ a little from the one that sets its scale.", "binding_energy_eV": {"Pt 4f7/2": {"r²SCAN": 71.06, "RPBE": 71.06, "PBEsol": 71.06}}, "clean_face's_work_function_eV": {"r²SCAN": 5.79, "RPBE": 5.53, "PBEsol": 5.84}, "work_function_with_the_species_in_r²SCAN_eV": 4.82}, "lines": [{"line": "Ga 2p3/2", "atom": "Ga1", "which_is": "Ga in CH3Ga, bonded to C, and to 3 Pt of the surface", "atoms_like_it_with_itself": 1, "bond_lengths_ang": {"C": [1.94], "surface Pt": [2.44, 2.47, 2.48]}, "height_over_the_clean_face's_outermost_heavy_atom_ang": 1.9, "binding_energy_eV": {"r²SCAN": 1116.26, "RPBE": 1116.28, "PBEsol": 1116.24}, "shifts": [{"from": "free GaMe3's Ga bonded to 3 C", "eV": {"r²SCAN": -1.11, "RPBE": -1.2, "PBEsol": -0.99}, "initial-state_part_in_r²SCAN_eV": 1.98, "final-state_part_in_r²SCAN_eV": -3.09}], "in_r²SCAN": {"bader_charge_without_and_with_the_hole_e": [1.01, 1.05], "species'_gain_of_bader_electrons_with_the_hole": 0.94, "correction_for_the_hole's_images_already_included_eV": -0.01}}, {"line": "C 1s", "atom": "C2", "which_is": "C in CH3, bonded to 3 H, and to Pt of the surface", "atoms_like_it_with_itself": 2, "bond_lengths_ang": {"H": [1.09, 1.09, 1.09], "surface Pt": [2.06]}, "height_over_the_clean_face's_outermost_heavy_atom_ang": 2.2, "binding_energy_eV": {"r²SCAN": 282.97, "RPBE": 283.06, "PBEsol": 283.03}, "shifts": [{"from": "free GaMe3's C bonded to 3 H and Ga", "eV": {"r²SCAN": -0.82, "RPBE": -0.97, "PBEsol": -0.81}, "initial-state_part_in_r²SCAN_eV": 2.01, "final-state_part_in_r²SCAN_eV": -2.83}], "in_r²SCAN": {"bader_charge_without_and_with_the_hole_e": [-0.1, -1.06], "species'_gain_of_bader_electrons_with_the_hole": 0.78, "range_of_the_like_atoms'_initial-state_shifts_from_this_one_eV": [0.0, 0.06], "correction_for_the_hole's_images_already_included_eV": -0.02}}, {"line": "C 1s", "atom": "C3", "which_is": "C in CH3Ga, bonded to 3 H and Ga", "atoms_like_it_with_itself": 1, "bond_lengths_ang": {"H": [1.09, 1.09, 1.09], "Ga": [1.94]}, "height_over_the_clean_face's_outermost_heavy_atom_ang": 3.8, "binding_energy_eV": {"r²SCAN": 283.58, "RPBE": 283.69, "PBEsol": 283.65}, "shifts": [{"from": "free GaMe3's C bonded to 3 H and Ga", "eV": {"r²SCAN": -0.21, "RPBE": -0.34, "PBEsol": -0.19}, "initial-state_part_in_r²SCAN_eV": 1.92, "final-state_part_in_r²SCAN_eV": -2.13}], "in_r²SCAN": {"bader_charge_without_and_with_the_hole_e": [-0.43, -1.2], "species'_gain_of_bader_electrons_with_the_hole": 0.76, "correction_for_the_hole's_images_already_included_eV": -0.14}}, {"line": "Pt 4f7/2", "atom": "Pt4", "which_is": "surface Pt bonded to 9 Pt, and to C of the species", "atoms_like_it_with_itself": 2, "bond_lengths_ang": {"Pt": "2.76 to 2.93", "species C": [2.06]}, "height_over_the_clean_face's_outermost_heavy_atom_ang": 0.2, "binding_energy_eV": {"r²SCAN": 71.53, "RPBE": 71.44, "PBEsol": 71.4}, "shifts": [{"from": "the substrate's own line", "eV": {"r²SCAN": 0.46, "RPBE": 0.38, "PBEsol": 0.34}, "initial-state_part_in_r²SCAN_eV": 0.0, "final-state_part_in_r²SCAN_eV": 0.46}], "in_r²SCAN": {"bader_charge_without_and_with_the_hole_e": [0.07, 0.09], "correction_for_the_hole's_images_already_included_eV": 0.0}}, {"line": "Pt 4f7/2", "atom": "Pt5", "which_is": "surface Pt bonded to 9 Pt, and to Ga of the species", "atoms_like_it_with_itself": 3, "bond_lengths_ang": {"Pt": "2.74 to 2.85", "species Ga": [2.47]}, "height_over_the_clean_face's_outermost_heavy_atom_ang": 0.1, "binding_energy_eV": {"r²SCAN": 71.08, "RPBE": 71.03, "PBEsol": 71.01}, "shifts": [{"from": "the substrate's own line", "eV": {"r²SCAN": 0.01, "RPBE": -0.03, "PBEsol": -0.05}, "initial-state_part_in_r²SCAN_eV": -0.29, "final-state_part_in_r²SCAN_eV": 0.3}], "in_r²SCAN": {"bader_charge_without_and_with_the_hole_e": [-0.22, -0.13], "correction_for_the_hole's_images_already_included_eV": 0.0}}], "agreement_of_the_functionals": {"shifts_whose_sign_they_agree_on": 4, "shifts_whose_sign_they_disagree_on": 0, "other_shifts_within_0.1_eV_of_zero_in_one_or_more": 1, "their_mean_span": "0.14 eV, or 27% of the shifts' mean size"}, "clean_face's_top_atoms'_binding_energies_in_r²SCAN_eV": ["Pt bonded to 9 Pt, 0.0 Å deep: 70.72", "Pt bonded to 12 Pt, 2.3 Å deep: 71.01"], "structure": {"about": "In Å, with z along the outward normal. The atoms with lines are numbered, and the rest of the species and the slab's nearest atoms follow.", "cell_ang": [[11.102, 0.0, 0.0], [-5.551, 9.615, 0.0], [0.0, 0.0, 22.0]], "atoms": ["Ga1 0.00 0.00 0.00", "C2 2.85 3.22 0.35", "C3 0.04 0.03 1.94", "Pt4 2.86 -1.64 -1.68", "Pt5 0.05 -1.66 -1.83", "H 1.84 3.43 0.70", "H 3.19 2.24 0.70", "H 3.54 4.00 0.67", "H 0.39 -0.93 2.31", "H -0.96 0.23 2.31", "H 0.72 0.82 2.27", "C 3.00 -1.72 0.36", "H 2.17 -2.32 0.74", "H 2.97 -0.70 0.75", "H 3.95 -2.19 0.63", "Pt 2.83 3.19 -1.71", "Pt -1.39 0.81 -1.84", "Pt 1.46 0.80 -1.84", "Pt -1.33 -4.02 -1.91", "Pt 1.43 -4.03 -1.91", "Pt 5.61 -1.62 -1.92", "Pt 4.21 -4.03 -1.91", "Pt 4.22 0.79 -1.92", "Pt -2.74 -1.63 -1.90", "Pt 0.05 -3.21 -4.18", "Pt 1.45 -0.82 -4.12", "Pt -1.32 -0.82 -4.16", "Pt 4.19 -0.82 -4.16", "Pt 2.82 -3.20 -4.16", "Pt 5.59 -6.40 -1.91", "Pt -4.12 -4.02 -1.91", "Pt 0.05 -6.43 -1.91"]}, "run_times": ["the ground state of a slab in VASP, in PBEsol and then RPBE and then r²SCAN (77 atoms): 2,022 s on 16 vCPUs (Intel Xeon).", "a core hole of a slab in VASP, in PBEsol and then RPBE and then r²SCAN, 5 runs (77 atoms): 1,448 to 2,245 s each on 16 vCPUs (AMD EPYC, Intel Xeon)."]}